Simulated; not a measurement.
{"formula": "Y4Mg5Ni2", "space_group": "P2/m", "property": "orbital make-up of the electronic states", "method": {"name": "r²SCAN, with Löwdin's projections of the states", "program": "our DFT code", "known_error": "In our tests on 61 crystals, our DFT code and VASP agreed within 0.05 eV on a centre and 1 point on a share nine times in ten, but another choice of orbitals often changes a share by 10 to 60% of itself, and typically moves a centre by 0.1 eV, or by 0.3 for an early metal's d and 0.7 for a metal's p."}, "notes": ["Our DFT code projects the states on free atoms' orbitals, made orthogonal by Löwdin's method, and our own script averages over energy, so counts and shares are approximate.", "A shell's centre is the mean energy of the middle 80% of its filled states, over all its element's atoms, and its marks are the means around their 10% and 90% points. Its count includes its share of the bonds, so a formally empty shell has one too.", "Energies are from the Fermi level, and states are counted down to −12 eV, or −17 for Y 4d. A shell may have gaps between its marks, so its centre is a mean and needn't be a level. Weight in a distant band can pull a mark far out, and the centre too.", "Densities of states are of both spins, and are converged to about 5%, except beside narrow peaks and in dips. Those at the Fermi level are averaged over about 0.1 eV, so beside a steep edge they take in its tail.", "The rest of the states lies in shells that aren't named, such as most elements' outer s, or in no orbital, as between the atoms. Most metals' empty p shells aren't projected on, so their neighbours' counts and shares take in part of that weight.", "The d shell of Y is wide enough to take in part of the neighbours' states, so its weight in the filled states and at the Fermi level can be too high."], "values": {"filled_shells": {"Y 4d": {"electrons_per_atom": 2.5, "centre_eV": -1.59, "lower_mark_eV": -3.3, "upper_mark_eV": -0.2}, "Ni 3d": {"electrons_per_atom": 8.9, "centre_eV": -1.97, "lower_mark_eV": -2.6, "upper_mark_eV": -1.3}}, "states_at_the_fermi_level_per_eV_per_atom": 0.7, "mean_states_per_eV_per_atom_in_ranges_from_the_fermi_level": {"−1.5 to 0 eV": 0.69, "−0.3 to 0 eV": 0.75, "0 to 0.3 eV": 0.73, "0 to 1.5 eV": 0.73}, "shares_at_the_fermi_level_percent": {"Y 4d": 56, "Ni 3d": 7, "the rest": 37}, "states_at_the_fermi_level_per_eV_per_atom_of_its_element": {"Y 4d": 1.08, "Ni 3d": 0.26}}, "structure": {"cell": {"a": 7.91, "b": 3.534, "c": 9.637, "beta": 93.28}, "sites": [["Y", "2m", 0.2936, 0, 0.5504], ["Y", "2m", 0.3367, 0, 0.1609], ["Mg", "1b", 0, 0.5, 0], ["Mg", "2n", 0.046, 0.5, 0.3264], ["Mg", "2n", 0.3164, 0.5, 0.8491], ["Ni", "2n", 0.4397, 0.5, 0.3652]], "relaxed_in": "r²SCAN", "starting_structure": "a calculated one from the Alexandria database"}, "ground_state": {"method": "r²SCAN", "program": "our DFT code", "energy_above_hull_meV_per_atom": 44, "magnetic_order": "none"}, "notes_on_the_results": {"notes": ["Within 1.5 eV of the Fermi level the density of states, per eV and atom and averaged over about 0.1 eV, is highest (1.17) at the lower end of that range. Within 1.5 eV of the Fermi level it is lowest (0.51) at −0.85 eV."]}, "run_times": {"this_property": ["Our DFT code, r²SCAN single point with density of states (11 atoms, 200 k-points, 1,197-point k-mesh for the density of states): 40 s on 16 vCPUs (AMD EPYC)."]}}